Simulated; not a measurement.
{"formula": "SrCa7Mn5Ti3O22", "space_group": "P1", "property": "magnetic ground state among collinear orders", "method": {"name": "r²SCAN+U (U = 1.7 eV on Mn and 1.4 eV on Ti)", "program": "dft", "known_error": "On oxides and halides with a U in our tests, it told rightly whether a magnet has a net moment or is an antiferromagnet in 158 of 184, missed measured ordered moments by 0.3 μB on average, and gave an order to 10 of 11 that really have none. Its competing phases and elements may have used any of our builds. Put on one zero, their energies agreed within 0.13 meV per atom in nine of ten, but about one magnetic run in fifty ended in another state."}, "notes": ["The moments are spins alone, and a site's is that within a sphere whose radius is about 0.4 of its atom's shortest bond.", "A label such as Mn1 counts that element's sites, in the structure's order.", "In our tests on oxides, the gap in r²SCAN with a U missed measured ones by 0.5 eV on average, and was about as often too wide as too narrow."], "caution": "Some of these results are doubtful; see the notes after them.", "structure": {"cell": {"a": 7.618, "b": 7.718, "c": 7.614, "alpha": 89.3, "beta": 90.44, "gamma": 90.06}, "sites": [["Sr", "1a", -0.0092, -0.0188, -0.004], ["Ca", "1a", 0.5113, 0.4703, 0.5111], ["Ca", "1a", 0.5099, 0.9905, 0.5292], ["Ca", "1a", 0.5026, 0.494, 0.0357], ["Ca", "1a", 0.5094, 0.996, 1.012], ["Ca", "1a", 0.9736, 0.5279, 0.4817], ["Ca", "1a", 0.9632, 0.5073, 0.0177], ["Ca", "1a", 0.999, 0.0193, 0.4854], ["Mn", "1a", 0.2593, 0.7716, 0.2579], ["Mn", "1a", 0.748, 0.2568, 0.2568], ["Mn", "1a", 0.7535, 0.2323, 0.7547], ["Mn", "1a", 0.7437, 0.7515, 0.2596], ["Mn", "1a", 0.7463, 0.7387, 0.7519], ["Ti", "1a", 0.2523, 0.2568, 0.2578], ["Ti", "1a", 0.2423, 0.2775, 0.7555], ["Ti", "1a", 0.2475, 0.7294, 0.7428], ["O", "1a", 0, 0.7337, 0.235], ["O", "1a", -0.0064, 0.7392, 0.7869], ["O", "1a", 0.034, 0.1622, 0.7363], ["O", "1a", 0.2142, 0.0208, 0.2247], ["O", "1a", 0.2349, 0.8555, 0.5429], ["O", "1a", 0.216, 0.3315, -0.0013], ["O", "1a", 0.2952, 0.2295, 0.4978], ["O", "1a", 0.2871, 0.7971, 0.9695], ["O", "1a", 0.2193, 0.5013, 0.6745], ["O", "1a", 0.2976, 0.5296, 0.2838], ["O", "1a", 0.4737, 0.2198, 0.7934], ["O", "1a", 0.5038, 0.23, 0.2096], ["O", "1a", 0.5042, 0.7064, 0.7096], ["O", "1a", 0.5108, 0.8294, 0.2738], ["O", "1a", 0.7117, 0.5041, 0.2855], ["O", "1a", 0.7169, 0.7196, 0.0043], ["O", "1a", 0.7736, 0.4826, 0.7214], ["O", "1a", 0.7229, 0.2021, 0.5029], ["O", "1a", 0.7871, 0.2535, 0.0066], ["O", "1a", 0.7172, 0.9779, 0.7844], ["O", "1a", 0.7868, 0.7882, 0.5038], ["O", "1a", 0.9951, 0.2842, 0.2933]], "relaxed_in": "r²SCAN+U (U = 1.7 eV on Mn and 1.4 eV on Ti)", "starting_structure": "a calculated one from the Materials Project"}, "values": {"magnetic_order": "ferrimagnetic", "kind_of_order_is_decided_in_this_method": false, "net_moment_μB_per_formula_unit": 3.0, "magnetisation_T": 0.078, "site_moments_μB": {"Mn1": -3.31, "Mn2": 3.11, "Mn3": 3.35, "Mn4": -3.09, "Mn5": 2.64, "Ti2": 0.03, "O8": -0.03}, "list_of_orders": [{"order": "parallel spins", "energy_meV_per_magnetic_atom": 0}, {"order": "spins opposed in none of the Mn1–Mn4 pairs at 3.70 Å, none of the Mn2–Mn4 pairs at 3.76 Å, none of the Mn4–Mn5 pairs at 3.77 Å, all of the Mn1–Mn4 pairs at 3.92 Å and none of the Mn4–Mn5 pairs at 3.94 Å", "energy_meV_per_magnetic_atom": 2.0}, {"order": "spins opposed in all of the Mn1–Mn4 pairs at 3.70 Å, none of the Mn2–Mn4 pairs at 3.76 Å, none of the Mn4–Mn5 pairs at 3.77 Å, all of the Mn1–Mn4 pairs at 3.92 Å and none of the Mn4–Mn5 pairs at 3.94 Å", "energy_meV_per_magnetic_atom": 4.5}, {"order": "the ground state's order (spins opposed in none of the Mn1–Mn4 pairs at 3.70 Å, all of the Mn2–Mn4 pairs at 3.76 Å, all of the Mn4–Mn5 pairs at 3.77 Å, none of the Mn1–Mn4 pairs at 3.92 Å and all of the Mn4–Mn5 pairs at 3.94 Å)", "energy_meV_per_magnetic_atom": 23}, {"order": "spins opposed in all of the Mn1–Mn4 pairs at 3.70 Å, all of the Mn2–Mn4 pairs at 3.76 Å, all of the Mn4–Mn5 pairs at 3.77 Å, all of the Mn1–Mn4 pairs at 3.92 Å and all of the Mn4–Mn5 pairs at 3.94 Å", "energy_meV_per_magnetic_atom": 34}]}, "ground_state": {"method": "r²SCAN+U", "program": "dft", "energy_above_hull_meV_per_atom": 94}, "notes_on_the_results": {"notes": ["By their coarse meshes of k-points, the list's energies can be several meV off.", "The crystal's relaxation moved far from the starting structure.", "The magnetic order is undecided, since the lowest states are too close to rank with confidence. One of them has opposed spins and no net moment, and the values are for another. Spins are parallel out to 3.69 Å, and opposed in all of the Mn4–Mn5 pairs at 3.75 Å and in none of the Mn2–Mn3 pairs at 3.79 Å. The pairs that O bridges at over 140° are Mn–O–Mn at 3.69 to 3.93 Å (147 to 164°), all parallel; Mn–O–Mn at 3.75 Å (152°) and 3.87 Å (163°), all opposed; and Mn–O–Mn at 3.82 Å (159 to 163°), 1/3 opposed.", "No state is clearly lower than this one, of those found from 42 collinear starts. The list's distances and energies, per Mn, are from rougher runs with fewer k-points, on the structure relaxed from parallel spins. With the two compared states relaxed and with the full k-points, this state lies 15.0 meV per Mn below parallel spins. The list leaves out further states, from +4.7 up. In the list, the states at 0, +2.0, +4.5 and +23 are metals.", "This order ends lower than in the list, after a relaxation that strains the crystal by up to 1.3% and shifts atoms by up to 0.13 Å.", "The electrons with a U may settle in several states, and this is the lowest that a search found in this cell."]}}